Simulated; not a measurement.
{"material": "amorphous In₅₃Al₃₀Ga₁₁Si₆ oxide", "nominal_atomic_percent": {"Al": 11.86, "Ga": 4.35, "In": 20.95, "O": 60.47, "Si": 2.37}, "how_its_cells_were_made": "The learned potential PET-MAD-S 1.6 cooled 6 melts of about 102 atoms (starting temperature 3300 to 3700 K) at 73 to 80 K/ps, with its pressure corrected to DFT's, to 45% of their starting temperature, and then to 300 K in a few ps. VASP, in r²SCAN+rVV10 without spin, then relaxed each glass's atoms and volume at 0 K. Springs kept the hot anions from pairing. So fast a quench leaves more disorder than a real glass has, and the composition may really crystallise or unmix.", "cell": "Number 2 of 6. One cell's values scatter about the glass's.", "atoms_in_the_cell": {"Al": 12, "Ga": 4, "In": 22, "O": 63, "Si": 3}, "structure": {"method": "A learned potential's quench, last relaxed in r²SCAN+rVV10 by our DFT code.", "cubic_cell_side_angstrom": 10.883, "positions_angstrom": {"Al": [[0.99, 2.9, 1.29], [9.4, 10.76, 8.98], [6.02, 8.69, 9.43], [8.76, 6.55, 5.02], [4.01, 9.8, 3.85], [8.73, 8.01, 10.4], [2.35, 5.78, 2.05], [3.51, 1.76, 2.73], [10.78, 5.08, 2.99], [1.86, 3.54, 4.28], [6.83, 8.48, 4.95], [10.72, 4.22, 6.4]], "Ga": [[5.75, 3.33, 1.33], [7.7, 6.04, 2.42], [4.79, 7.54, 2.62], [3.81, 9.55, 0.36]], "In": [[8.74, 2.59, 1.65], [6.85, 0.63, 3.71], [8.08, 2.71, 8.59], [0.71, 7.44, 0.32], [9.22, 9.04, 2.68], [4.44, 1.3, 9.01], [6.57, 6.08, 7.09], [3.08, 4.24, 7.1], [4.81, 4.9, 4.12], [10.15, 4.47, 10.31], [10.02, 1.51, 5.57], [10.88, 6.8, 7.82], [2.52, 0.79, 5.93], [1.04, 2.14, 8.7], [1.51, 9.57, 8.52], [7.98, 3.69, 4.54], [6.93, 5.42, 10.19], [0.76, 0.02, 0.82], [3.5, 4.14, 10.36], [6.95, 0.11, 0.39], [3.36, 7.02, 9.23], [9.3, 9.36, 6.44]], "O": [[8.04, 7.74, 6.19], [10.38, 8.68, 4.5], [6.42, 2.27, 5.09], [2.37, 1.89, 4.1], [4.97, 10.74, 10.49], [6.12, 2.11, 7.82], [1.11, 5.02, 7.45], [2.56, 0.42, 8.06], [10.36, 4.1, 1.59], [5.31, 4.31, 6.26], [8.84, 1.87, 3.78], [0.2, 0.26, 9.51], [8.04, 6.63, 0.69], [3.0, 2.88, 8.71], [0.21, 10.21, 2.69], [2.58, 6.03, 0.33], [1.81, 4.1, 2.51], [9.96, 6.5, 9.82], [3.82, 9.0, 2.07], [9.97, 8.68, 0.71], [5.47, 8.78, 3.84], [1.39, 7.55, 9.25], [1.28, 3.57, 10.55], [9.13, 3.26, 6.25], [9.22, 9.02, 8.93], [3.29, 8.44, 7.63], [9.36, 0.4, 7.27], [7.25, 5.53, 5.17], [7.8, 10.4, 2.21], [5.55, 9.7, 8.04], [4.13, 5.3, 8.59], [4.16, 10.15, 5.73], [7.95, 7.67, 3.66], [2.3, 9.44, 4.15], [4.49, 3.27, 2.74], [0.31, 8.71, 7.05], [7.44, 4.66, 8.32], [2.01, 9.5, 10.83], [6.77, 1.77, 1.66], [7.36, 4.11, 2.48], [4.61, 8.12, 10.38], [10.53, 1.7, 1.09], [4.72, 2.5, 10.78], [9.23, 5.61, 3.54], [7.25, 9.05, 10.61], [0.58, 0.04, 5.29], [2.27, 1.57, 1.44], [3.47, 6.38, 3.19], [7.6, 10.1, 5.1], [5.92, 6.17, 2.84], [9.9, 5.87, 6.23], [5.31, 4.93, 0.46], [10.14, 3.22, 8.64], [0.92, 2.52, 6.49], [4.01, 2.16, 6.37], [0.25, 4.16, 4.53], [8.21, 3.64, 10.67], [4.61, 0.48, 3.25], [6.65, 7.12, 8.91], [8.18, 0.89, 9.75], [5.48, 7.83, 6.17], [0.73, 6.51, 2.25], [2.96, 4.58, 5.08]], "Si": [[0.73, 9.72, 4.16], [5.53, 2.66, 6.38], [4.61, 9.05, 6.88]]}}, "density": {"method": "The volume that VASP's r²SCAN+rVV10 gave after the learned potential's quench.", "known_error": "It was 4% from the measured density (root mean square) in 45 oxide glasses and dense films.", "g_per_cm3": 5.44}, "thermal_conductivity": {"method": "Calculated by the harmonic theory of Allen and Feldman, in r²SCAN+rVV10 without spin, by our plane-wave PAW DFT code. That relaxed the cell's atoms again at its volume, to 0.003 eV/Å, and found its force constants by perturbation theory, at 500 eV and Γ. They were interpolated to 4×4×4 wavevectors, with the long-ranged forces of the Born charges. A mode's diffusivity sums its couplings to the others by the heat flux, and we gave that sum's delta function a Gaussian's standard deviation of 1.2 meV, which is four spacings of the lower half of the modes. The modes have Bose–Einstein statistics, and the structure is frozen at every temperature. Anharmonicity, the long free paths of sound waves, any electrons' heat and a film's interfaces are left out.", "known_error": "It usually reads low, and it failed its check on films. For about 55 bulk oxide glasses at room temperature, it gave a median 0.8 of the measured value, and 0.65 to 1.1 for eight in ten. About a quarter of those were measured as diffusivities, which we multiplied by our own heat capacities. For 19 oxide and nitride films the median was 0.8 too, but that range was 0.5 to 1.6, and it predicted the changes between one laboratory's films no better than assuming none. In–Zn and In–Ga–Zn oxides read 0.45 to 0.75, and no oxide of Hf or Zr could be checked. Other temperatures are nearly unchecked, and the cold values can be much lower still, as Si₃N₄'s was at 100 K.", "at_300_k_w_per_m_k": 0.811, "along_x_y_and_z_at_300_k_w_per_m_k": [0.838, 0.793, 0.802], "by_temperature_w_per_m_k": {"100 K": 0.43, "150 K": 0.578, "200 K": 0.683, "250 K": 0.758, "300 K": 0.811, "400 K": 0.878, "500 K": 0.916, "600 K": 0.938}}, "dielectric_response": {"method": "Perturbation theory in r²SCAN+rVV10 by our DFT code, on a shifted 2×2×2 mesh, with the ions' part from the harmonic modes at Γ. One soft mode can dominate that part in a cell.", "known_error": "These weren't themselves checked against measurements. In 356 oxide cells both constants were a median 2% above those of a method in VASP, whose static constant erred by about 25% against measured oxides. That one was 1.6 to 1.8 times too high for five of nine films with much La or Zr, and only 0.4 to 0.6 of the four highest measured constants, those of Nb₂O₅, SrTa₂O₆, LaLuO₃ and a bismuth borate.", "electronic_dielectric_constant": 3.71, "static_dielectric_constant": 12.2, "mean_born_charges_e": {"Al": 2.83, "Ga": 2.89, "In": 3.23, "O": -2.0, "Si": 3.23}}, "run_times": ["r²SCAN+rVV10 relaxation, perturbation theory with a field and Allen–Feldman sums in our DFT code (104 atoms): 564 s on 16 vCPUs (AMD EPYC)."]}